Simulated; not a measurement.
{"formula": "C10H6F4O4", "space_group": "P2_1/c", "property": "band gap", "method": {"name": "HSE06, without phonons or spin–orbit coupling, but for the values that name the coupling", "program": "dft", "known_error": "In our tests on crystals of molecules or rare-gas atoms, HSE06's gap was 2 to 4.6 eV narrower than our G₀W₀'s and 3.8 narrower than one measured band gap, though 0.3 above one edge of absorption."}, "notes": ["HSE06's band edges were sought on its k-mesh, at points where the ground state's bands lie at or near their edges, and where its own levels pointed to a narrower gap. So a place that symmetry doesn't fix is usually taken from those bands, and is only rough.", "Coordinates of k are in the reciprocal axes of the conventional cell."], "values": {"band_gap_eV": 4.01, "gap_type": "indirect, but nearly direct", "valence_top_at": "Γ", "conduction_bottom_at": "near k = (0, 0.44, 0)", "least_direct_gap_eV": 4.04, "least_direct_gap_at": "near k = (0, 0.44, 0)", "band_gap_with_spin_orbit_eV": 4.01}, "structure": {"cell": {"a": 6.25, "b": 4.607, "c": 17.189, "beta": 107.52}, "sites": [["C", "4e", 0.024, 0.2037, 0.4412], ["C", "4e", 0.0417, 0.0839, 0.878], ["C", "4e", 0.1815, 0.5715, 0.0654], ["C", "4e", 0.205, 0.1275, 0.5082], ["C", "4e", 0.2728, 0.597, 0.304], ["H", "4e", 0.1607, -0.0336, 0.7448], ["H", "4e", 0.2405, 0.8196, 0.3186], ["H", "4e", 0.4469, 0.5699, 0.306], ["O", "4e", 0.1094, 0.0778, 0.1574], ["O", "4e", 0.2401, 0.0991, 0.8652], ["F", "4e", 0.3578, 0.6184, 0.1301], ["F", "4e", 0.4029, 0.2423, 0.0223]], "relaxed_in": "r²SCAN+rVV10", "starting_structure": "a measured one from the Crystallography Open Database"}, "ground_state": {"method": "r²SCAN+rVV10", "program": "dft", "energy_above_hull_meV_per_atom": 318, "band_gap_eV": 3.15, "magnetic_order": "none"}, "notes_on_the_results": {"notes": ["Spin–orbit coupling doesn't change the gap in r²SCAN on this structure, and so is taken not to change HSE06's.", "The remaining notes are on the crystal's structure and ground state.", "Its volume ends 9% smaller than in the measured structure from which it began. The calculation leaves out thermal and zero-point expansion."]}, "run_times": {"this_property": ["HSE06 single point with band energies (48 atoms, 12 k-points, bands at 7 k-points): 48 s on 16 vCPUs (Intel Xeon).", "r²SCAN single point, 2 runs (48 atoms): 7 s (24 k-points) and 19 s (80 k-points) on 16 vCPUs (Intel Xeon).", "r²SCAN single point with band energies, 3 runs (48 atoms, 24 k-points): from 9 s (bands at 9 k-points) to 27 s (bands at 55 k-points) on 16 vCPUs (Intel Xeon), summing to 50 s.", "r²SCAN+SOC single point with band energies (48 atoms, 24 k-points, with a search for the band edges over many further k-points): 33 s on 16 vCPUs (Intel Xeon).", "Together these used 42 vCPU-minutes.", "Of these, the runs added for a study of the band edges with spin–orbit coupling (methods run: r²SCAN, r²SCAN+SOC) used 29 vCPU-minutes.", "A calculation may also rest on runs that weren't added for it."]}}